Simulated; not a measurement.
{"formula": "La2MgGaSe5", "space_group": "Cmc2_1", "property": "Bader charges", "method": {"name": "r²SCAN+rVV10, with Bader's analysis of the density", "program": "our DFT code", "known_error": "In our tests on over 100 crystals, our DFT code's and VASP's mean charges of an element differed by 0.01 e in the median, and by about 0.3 e at most, in perchlorates, where our DFT code's match a calculation with all the electrons."}, "notes": ["Sites are numbered by element in the order of the structure's list, and are given only where an element's atoms differ by 0.05 e or more.", "A Bader charge is not an oxidation state: in a salt it's usually smaller, and in an alloy it also counts how the atoms share the space.", "Our own script averages the atoms' charges, and gives any maximum of the density on a bond between two like atoms of a non-metal or metalloid to those atoms.", "Electrons between the atoms, as in an electride, count as an atom's unless the density has a maximum there."], "structure": {"cell": {"a": 4.178, "b": 17.536, "c": 12.057}, "sites": [["La", "4a", 0, 0.1183, 0], ["La", "4a", 0, 0.1312, 0.3701], ["Mg", "4a", 0, 0.2057, 0.665], ["Ga", "4a", 0, 0.442, 0.2317], ["Se", "4a", 0, 0.0459, 0.6323], ["Se", "4a", 0, 0.291, 0.0172], ["Se", "4a", 0, 0.3128, 0.3198], ["Se", "4a", 0, 0.3557, 0.6817], ["Se", "4a", 0, 0.497, 0.9108]], "relaxed_in": "r²SCAN+rVV10", "starting_structure": "a calculated one from the Alexandria database"}, "values": {"mean_charges_e": {"La": 1.79, "Mg": 1.68, "Ga": 0.9, "Se": -1.23}, "charges_of_unlike_sites_e": {"Se1": -0.98, "Se2": -1.38, "Se3": -1.3, "Se4": -1.39, "Se5": -1.1}, "mean_basin_volumes_Å3": {"La": 22.2, "Mg": 6.2, "Ga": 14.3, "Se": 31.2}}, "ground_state": {"method": "r²SCAN+rVV10", "program": "our DFT code", "energy_above_hull_meV_per_atom": 96, "magnetic_order": "none"}, "run_times": {"this_property": ["Our DFT code, r²SCAN+rVV10 single point with Bader charges (18 atoms, 192 k-points): 51 s on 16 vCPUs (AMD EPYC)."]}}